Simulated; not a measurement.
{"material": "amorphous Zr₈₉Hf₁₁ oxide", "nominal_atomic_percent": {"Hf": 3.67, "O": 66.67, "Zr": 29.67}, "how_its_cells_were_made": "The learned potential PET-MAD-S 1.6 cooled 6 melts of about 100 atoms (starting temperature 3500 to 4000 K) at 76 to 88 K/ps, with its pressure corrected to DFT's, to 45% of their starting temperature, and then to 300 K in a few ps. VASP, in r²SCAN+rVV10 without spin, then relaxed each glass's atoms and volume at 0 K. Springs kept the hot anions from pairing. So fast a quench leaves more disorder than a real glass has, and the composition may really crystallise or unmix.", "cell": "Number 1 of 6. One cell's values scatter about the glass's.", "atoms_in_the_cell": {"Hf": 4, "O": 68, "Zr": 30}, "structure": {"method": "A learned potential's quench, last relaxed in r²SCAN+rVV10 by our DFT code.", "cubic_cell_side_angstrom": 10.803, "positions_angstrom": {"Hf": [[2.11, 9.31, 4.86], [1.78, 6.23, 0.32], [7.06, 3.74, 8.61], [2.07, 4.54, 3.53]], "O": [[1.97, 9.59, 9.78], [1.12, 3.13, 1.89], [0.17, 4.7, 0.08], [3.19, 4.99, 5.34], [8.2, 1.99, 8.43], [6.11, 6.41, 1.58], [9.44, 2.33, 1.57], [0.12, 1.82, 3.91], [8.37, 5.1, 7.73], [0.97, 6.91, 9.42], [3.0, 6.46, 7.54], [6.56, 10.78, 6.64], [3.74, 6.33, 10.74], [5.43, 5.71, 6.94], [7.47, 1.07, 4.43], [7.88, 8.43, 0.65], [8.42, 9.13, 4.79], [3.98, 3.3, 7.62], [4.48, 0.22, 0.27], [0.19, 4.66, 4.28], [0.21, 10.01, 4.83], [2.11, 4.51, 9.37], [3.37, 8.87, 6.4], [5.69, 4.07, 3.88], [8.53, 4.1, 10.01], [5.93, 8.24, 6.21], [10.65, 2.22, 9.67], [9.56, 0.25, 6.73], [1.42, 0.09, 7.38], [4.65, 8.88, 1.36], [9.4, 6.94, 6.29], [10.59, 9.12, 8.42], [6.91, 9.59, 2.77], [7.53, 5.51, 5.3], [8.09, 8.78, 7.59], [2.96, 7.62, 4.02], [6.28, 2.37, 9.94], [4.1, 8.4, 8.81], [6.47, 7.39, 8.89], [3.54, 5.25, 2.3], [0.19, 4.93, 7.27], [5.42, 1.65, 2.57], [8.74, 6.89, 3.37], [6.73, 3.77, 1.65], [6.01, 5.06, 9.75], [10.16, 9.98, 2.13], [6.85, 10.03, 9.65], [1.62, 2.7, 6.49], [8.66, 5.47, 1.43], [4.53, 1.89, 5.49], [8.59, 3.9, 3.59], [7.48, 0.87, 1.09], [5.42, 6.82, 4.0], [6.71, 3.14, 6.69], [2.4, 0.55, 5.2], [4.6, 9.99, 4.24], [1.04, 8.14, 6.26], [4.52, 0.35, 8.2], [2.42, 1.72, 9.1], [2.29, 10.62, 2.72], [3.6, 2.98, 0.38], [0.99, 5.73, 2.19], [9.05, 6.89, 9.7], [1.39, 0.76, 0.46], [2.24, 7.95, 1.31], [3.22, 2.9, 3.33], [9.5, 10.77, 10.12], [9.54, 2.78, 6.03]], "Zr": [[3.85, 1.0, 3.75], [1.96, 8.3, 8.1], [7.53, 2.2, 2.71], [8.73, 8.95, 9.5], [4.19, 7.09, 5.66], [5.09, 3.85, 5.76], [7.45, 6.84, 6.92], [2.18, 4.47, 7.36], [7.97, 1.49, 6.47], [4.63, 6.42, 8.97], [0.62, 0.25, 9.25], [5.74, 9.44, 8.04], [7.44, 6.1, 0.05], [6.31, 10.01, 0.85], [0.29, 1.24, 5.76], [3.15, 1.34, 7.02], [4.44, 1.71, 9.79], [0.34, 0.86, 2.26], [8.63, 1.84, 10.4], [9.47, 4.79, 5.63], [4.27, 7.17, 2.32], [6.53, 9.9, 4.81], [10.17, 4.35, 2.19], [9.92, 8.95, 6.32], [10.13, 5.31, 9.08], [2.81, 9.81, 0.82], [4.75, 3.56, 1.97], [1.5, 2.97, 10.63], [8.74, 8.72, 2.75], [7.2, 5.53, 3.23]]}}, "density": {"method": "The volume that VASP's r²SCAN+rVV10 gave after the learned potential's quench.", "known_error": "It was 4% from the measured density (root mean square) in 45 oxide glasses and dense films.", "g_per_cm3": 5.98}, "thermal_conductivity": {"method": "Calculated by the harmonic theory of Allen and Feldman, in r²SCAN+rVV10 without spin, by our plane-wave PAW DFT code. That relaxed the cell's atoms again at its volume, to 0.003 eV/Å, and found its force constants by perturbation theory, at 500 eV and Γ. They were interpolated to 4×4×4 wavevectors, with the long-ranged forces of the Born charges. A mode's diffusivity sums its couplings to the others by the heat flux, and we gave that sum's delta function a Gaussian's standard deviation of 1.1 meV, which is four spacings of the lower half of the modes. The modes have Bose–Einstein statistics, and the structure is frozen at every temperature. Anharmonicity, the long free paths of sound waves, any electrons' heat and a film's interfaces are left out.", "known_error": "It usually reads low, and it failed its check on films. For about 55 bulk oxide glasses at room temperature, it gave a median 0.8 of the measured value, and 0.65 to 1.1 for eight in ten. About a quarter of those were measured as diffusivities, which we multiplied by our own heat capacities. For 19 oxide and nitride films the median was 0.8 too, but that range was 0.5 to 1.6, and it predicted the changes between one laboratory's films no better than assuming none. In–Zn and In–Ga–Zn oxides read 0.45 to 0.75, and no oxide of Hf or Zr could be checked. Other temperatures are nearly unchecked, and the cold values can be much lower still, as Si₃N₄'s was at 100 K.", "at_300_k_w_per_m_k": 1.03, "along_x_y_and_z_at_300_k_w_per_m_k": [1.07, 0.958, 1.05], "by_temperature_w_per_m_k": {"100 K": 0.486, "150 K": 0.698, "200 K": 0.849, "250 K": 0.955, "300 K": 1.03, "400 K": 1.12, "500 K": 1.17, "600 K": 1.2}}, "dielectric_response": {"method": "Perturbation theory in r²SCAN+rVV10 by our DFT code, on a shifted 2×2×2 mesh, with the ions' part from the harmonic modes at Γ. One soft mode can dominate that part in a cell.", "known_error": "These weren't themselves checked against measurements. In 356 oxide cells both constants were a median 2% above those of a method in VASP, whose static constant erred by about 25% against measured oxides. That one was 1.6 to 1.8 times too high for five of nine films with much La or Zr, and only 0.4 to 0.6 of the four highest measured constants, those of Nb₂O₅, SrTa₂O₆, LaLuO₃ and a bismuth borate.", "electronic_dielectric_constant": 4.72, "static_dielectric_constant": 25.8, "mean_born_charges_e": {"Hf": 5.06, "O": -2.59, "Zr": 5.19}}, "run_times": ["r²SCAN+rVV10 relaxation, perturbation theory with a field and Allen–Feldman sums in our DFT code (102 atoms): 674 s on 16 vCPUs (AMD EPYC)."]}